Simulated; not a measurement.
{"formula": "Ag2BeGeS4", "space_group": "I-4", "property": "doping limits", "method": {"name": "r²SCAN supercells of the charged native defects, at one k-point, corrected for their size, and set against HSE06's band edges", "program": "VASP 6.6.1, with our DFT code for the band edges and the permittivity, and pydefect 0.10.1 for the correction", "known_error": "Where two crystals' limits differed by 0.75 eV or more, the one with the lower value had reached the higher measured carrier density in 26 of 26 p-type pairs, mostly against three oxides, and 36 of 47 n-type ones, and in wide gaps the limits can be too hopeful by 0.7 eV or more."}, "notes": ["The limits are from vacancies of Ag, Be, Ge and S; interstitial Ag, Be, Ge and S; the antisites S on Ag, S on Be, S on Ge, Ag on S, Be on S, Be on Ag, Ge on Ag, Ge on Be, Be on Ge and Ge on S. Net charges are in brackets, with any spin. With its electrons paired, each is taken at its usual charges, or, if it has none, at growing charges of both signs, up to one that is too great for it, and beyond 4 only as far as its ions' full charges lead. Unpaired electrons are tried where one of those states has a level for them. A listed state needn't be the defect's stable one anywhere in the gap, and at a high charge may include carriers that the host traps beside it. The supercell has 48 atoms, and its images lie 10.2 Å apart. There, at one mean-value k-point, away from Γ, VASP relaxed 84 defect structures with PBEsol, and then, with r²SCAN, each defect's best at each charge that it held. A relaxation stops, often at its first step in the second functional, once it is predicted to gain under 4 meV more in the first or 8 meV in the second, and that gain is counted. One that runs out of steps may have up to 50 meV left. The size correction (after Kumagai and Oba) uses a static permittivity of 8.9 to 9.1 by axis.", "A limit is the Fermi level at which the first of these native defects costs nothing, and says nothing of whether a dopant dissolves or is shallow.", "The remaining notes are on the crystal's structure and ground state.", "r²SCAN puts Cu's and Ag's filled d levels too high, so such a compound's gap is typically 0.6 to 1.1 eV too narrow, and can close."], "values": {"host_band_gap_eV": 2.66, "p_type_limit_above_valence_band_eV": 0.27, "n_type_limit_below_conduction_band_eV": 0.98, "growth_for_these_limits": "the best for each doping"}, "structure": {"cell": {"a": 5.67, "c": 9.837}, "sites": [["Ag", "2a", 0, 0, 0], ["Ag", "2c", 0, 0.5, 0.25], ["Be", "2b", 0, 0, 0.5], ["Ge", "2d", 0, 0.5, 0.75], ["S", "8g", 0.194, 0.2426, 0.6193]], "relaxed_in": "r²SCAN", "starting_structure": "a calculated one, made by putting other elements into a structure from the Materials Project or the Crystallography Open Database and relaxing it with the learned potential PET-OMat"}, "ground_state": {"method": "r²SCAN", "program": "our DFT code", "energy_above_hull_meV_per_atom": 0, "magnetic_order": "none"}, "notes_on_the_results": {"notes": ["Aligned by the mean electrostatic potential, HSE06's valence-band top lies 0.50 eV below r²SCAN's, and its conduction-band bottom 0.20 eV above r²SCAN's, whose gap is 1.96 eV with the supercell's settings. The chemical potentials are bounded by the crystal's competing phases, calculated in our DFT code with r²SCAN at 0 K. Any lower form of its own formula is ignored.", "p-type limit: 0.27 eV, counted from the valence-band top into the gap. With the Fermi level there, Ge on Be (2+) costs nothing. This is in the growth that favours p-type doping most, with chemical potentials, counted from the elements at 0 K, of −0.26 eV for Ag, −2.44 eV for Be, −1.31 eV for Ge and 0.00 eV for S, in equilibrium with elemental S, solid BeS from the Materials Project and solid Ag₈GeS₆ from the Materials Project.", "In that growth, with the Fermi level at the valence-band top, the formation energies, in the order in which the donors would pin it, are −0.54 eV for Ge on Be (2+), 0.99 eV for Ge on Ag (3+), 0.38 eV for Be on Ag (+), 1.00 eV for interstitial Be (2+), 0.50 eV for interstitial Ag (+), 1.02 eV for the S vacancy (2+), 1.43 eV for S on Be (2+), 1.48 eV for S on Ge (2+), 1.48 eV for Ge on Ag (2+, spin 1/2), 0.80 eV for Ge on Be (+, spin 1/2), 3.50 eV for Be on S (4+), 1.96 eV for interstitial Ge (2+), 1.04 eV for S on Ag (+), 1.12 eV for Ge on Ag (+), 3.76 eV for Be on S (3+, spin 1/2), 1.36 eV for S on Be (+, spin 1/2), 1.36 eV for Ag on S (+), 3.17 eV for Be on S (2+), 1.63 eV for S on Ge (+, spin 1/2), 1.91 eV for the S vacancy (+, spin 1/2), 2.49 eV for interstitial Be (+, spin 1/2) and 3.04 eV for interstitial Ge (+, spin 1/2). Where a defect costs more at a greater charge, by these energies it never takes that charge with the Fermi level in the gap. Ge on Be (2+) has 4 S at 2.23 Å, where Be had 4 S at 2.12 Å.", "n-type limit: 0.98 eV, counted from the conduction-band bottom into the gap. With the Fermi level there, the Ag vacancy (−) costs nothing. This is in the growth that favours n-type doping most, with chemical potentials, counted from the elements at 0 K, of 0.00 eV for Ag, −1.94 eV for Be, −0.24 eV for Ge and −0.52 eV for S, in equilibrium with elemental Ag, solid Ag₂GeS₃ from our own calculations and solid Ag₈GeS₆ from the Materials Project.", "In that growth, with the Fermi level at the conduction-band bottom, the formation energies, in the order in which the acceptors would pin it, are −0.98 eV for the Ag vacancy (−), −1.59 eV for the Be vacancy (2−), −1.13 eV for Be on Ge (2−), −0.09 eV for the Be vacancy (−, spin 1/2), 0.80 eV for the Ge vacancy (4−), 0.42 eV for the S vacancy (2−), 0.32 eV for Be on Ge (−, spin 1/2), 1.06 eV for the Ge vacancy (3−, spin 1/2), 1.47 eV for S on Be (3−, spin 1/2), 1.10 eV for S on Be (2−), 2.58 eV for S on Be (4−), 2.86 eV for Be on S (4−), 1.57 eV for interstitial S (2−), 1.71 eV for Ge on S (2−), 1.83 eV for Ag on S (2−, spin 1/2), 3.03 eV for Be on S (3−, spin 1/2), 1.20 eV for the S vacancy (−, spin 1/2), 2.63 eV for Be on S (2−), 1.75 eV for Ge on S (−, spin 1/2), 1.89 eV for S on Be (−, spin 1/2), 1.90 eV for Ag on S (−), 2.41 eV for interstitial S (−, spin 1/2) and 3.71 eV for Be on S (−, spin 1/2). Where a defect costs more at a greater charge, by these energies it never takes that charge with the Fermi level in the gap. For a lower form of S on Be (4−), Ag on S (3−) and Ag on S (4−) there is only a rough estimate from PBEsol, by which each would pin the Fermi level later. Around the Ag vacancy (−), its 4 nearest S (at first 2.55 Å away) move about 0.15 Å inwards.", "HSE06 often falls short in a gap this wide. DD-RSH-CAM, a hybrid whose exact exchange follows the crystal's screening in r²SCAN, puts the band edges 3.1 eV apart, by our DFT code and without spin–orbit coupling. With its edges in place of HSE06's, the same defects would give a p-type limit of 0.57 eV and an n-type limit of 1.17 eV. In our tests on four oxides and nitrides, published n-type limits lay within about 0.2 eV of DD-RSH-CAM's, and three p-type ones between the two hybrids'.", "Interstitial Ge (4+), interstitial Ge (3+), S on Ag (3+), S on Ag (2+), S on Be (4+), S on Be (3+), Ag on S (3+), Ag on S (2+) and Be on S (+) are left out, since each doesn't hold that charge here, and takes electrons from the valence band or from distant atoms. Whether a defect holds a charge was tested only in PBEsol or r²SCAN, so a state that is left out might be held with the Fermi level between r²SCAN's band edge and HSE06's. The p-type limit lies beyond r²SCAN's own band edge, so such a state could pin the Fermi level sooner. A hole or an electron in a wide orbital that is made of a band's own states is taken to move with that band's edge from r²SCAN to HSE06. The formation energies above include that change, which is 0.50 eV for Ge on Ag (2+, spin 1/2)."]}, "run_times": {"this_property": ["Our DFT code, r²SCAN single point (8 atoms, 4×4×4 k-mesh): 5 s on 4 vCPUs (AMD EPYC).", "Our DFT code, HSE06 single point with band energies (8 atoms, 4×4×4 k-mesh, bands at 2 k-points): 28 s on 16 vCPUs (AMD EPYC).", "Our DFT code, r²SCAN single point with band energies (8 atoms, 5×5×5 k-mesh, bands at 4 k-points): 7 s on 4 vCPUs (AMD EPYC).", "Our DFT code, r²SCAN DFPT Γ-point phonons, permittivity and Born charges with their ground state (8 atoms, 5×5×5 k-mesh, further k-points of its own for the field's response): 27 s on 16 vCPUs (AMD EPYC).", "pydefect, finite-size charge corrections, 131 runs: 2 to 3 s each on 4 vCPUs (AMD EPYC), summing to 4.7 min.", "Our DFT code, r²SCAN DFPT permittivity and Born charges with their ground state (8 atoms, 5×5×5 k-mesh, further k-points of its own for the field's response): 14 s on 16 vCPUs (AMD EPYC).", "Our DFT code, RPA@r²SCAN dielectric matrix at one q-point with its ground state (8 atoms, 4 k-points, 660 empty bands, 150 eV screening cutoff): 9 s on 16 vCPUs (AMD EPYC).", "Our DFT code, DD-RSH-CAM single point (8 atoms, 4×4×4 k-mesh): 21 s on 16 vCPUs (AMD EPYC).", "Our DFT code, DD-RSH-CAM's screened stand-in single point with band energies (8 atoms, 4×4×4 k-mesh, bands at 2 k-points): 37 s on 16 vCPUs (AMD EPYC).", "Its runs, timed or not, include those on the perfect crystal, and any on an element, but not those behind its hull of competing phases."]}}